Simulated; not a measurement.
{"formula": "Ba3SrMg2Te2O12", "space_group": "R3m", "property": "electronic permittivity and Born charges", "method": {"name": "HSE06 perturbation theory, with the ions held, on the structure from r²SCAN", "program": "dft", "known_error": "In our tests of HSE06 on 19 crystals without moments, the electronic permittivity was typically 2% from the measured one, and at worst 35% too low."}, "notes": ["The indices and the reflectance, at normal incidence, hold well below the gap and above the vibrations, and the polarisability is by Clausius and Mossotti's relation. A single permittivity is a mean over directions, and the single index and the reflectance follow from the mean electronic permittivity. The principal indices are listed lowest first, and the birefringence is their spread.", "Tensors have x along a and y in the plane of a and b, and a Born tensor is that of the atom at its site's listed position, with a row for each direction of the field. An element's sites are numbered in the structure's order.", "The structure's stability wasn't tested in HSE06.", "The values leave out spin–orbit coupling.", "The remaining notes are on the crystal's structure and ground state.", "The gap in r²SCAN is typically 20 to 30% too narrow, by our tests."], "values": {"electronic_permittivity": 3.57, "refractive_index": 1.89, "principal_refractive_indices": [1.887, 1.89, 1.89], "birefringence": 0.003, "reflectance_below_the_gap": 0.095, "electronic_polarisability_Å3_per_formula_unit": 29.1, "electronic_permittivity_tensor": [[3.57, 0, 0], [0, 3.57, 0], [0, 0, 3.56]], "born_charges_e": [{"site": "Ba1", "mean": 2.74, "tensor": [[2.74, 0, 0], [0, 2.74, 0], [0, 0, 2.73]]}, {"site": "Ba2", "mean": 2.73, "tensor": [[2.77, 0, 0], [0, 2.77, 0], [0, 0, 2.65]]}, {"site": "Ba3", "mean": 2.74, "tensor": [[2.74, 0, 0], [0, 2.74, 0], [0, 0, 2.75]]}, {"site": "Sr", "mean": 2.59, "tensor": [[2.56, 0, 0], [0, 2.56, 0], [0, 0, 2.66]]}, {"site": "Mg1", "mean": 2.59, "tensor": [[2.58, 0, 0], [0, 2.58, 0], [0, 0, 2.62]]}, {"site": "Mg2", "mean": 2.6, "tensor": [[2.62, 0, 0], [0, 2.62, 0], [0, 0, 2.57]]}, {"site": "Te1", "mean": 4.67, "tensor": [[4.61, 0, 0], [0, 4.61, 0], [0, 0, 4.78]]}, {"site": "Te2", "mean": 4.65, "tensor": [[4.71, 0, 0], [0, 4.71, 0], [0, 0, 4.54]]}, {"site": "O1", "mean": -2.1, "tensor": [[-2.25, 0.21, 0.37], [0.21, -2.01, -0.21], [0.36, -0.21, -2.04]]}, {"site": "O2", "mean": -2.11, "tensor": [[-2.25, 0.21, 0.37], [0.21, -2.01, -0.21], [0.38, -0.22, -2.09]]}, {"site": "O3", "mean": -2.09, "tensor": [[-2.23, 0.34, 0.31], [0.34, -1.85, -0.18], [0.32, -0.18, -2.19]]}, {"site": "O4", "mean": -2.13, "tensor": [[-2.27, 0.22, 0.33], [0.22, -2.02, -0.19], [0.32, -0.18, -2.1]]}]}, "structure": {"cell": {"a": 5.719, "c": 27.992}, "sites": [["Ba", "3a", 0, 0, 0], ["Ba", "3a", 0, 0, 0.2495], ["Ba", "3a", 0, 0, 0.4992], ["Sr", "3a", 0, 0, 0.7498], ["Mg", "3a", 0, 0, 0.1242], ["Mg", "3a", 0, 0, 0.6251], ["Te", "3a", 0, 0, 0.3753], ["Te", "3a", 0, 0, 0.8739], ["O", "9b", 0.1579, 0.8421, 0.8335], ["O", "9b", 0.1608, 0.8392, 0.336], ["O", "9b", 0.1739, 0.8261, 0.0815], ["O", "9b", 0.1741, 0.8259, 0.5807]], "relaxed_in": "r²SCAN", "starting_structure": "a calculated one from the Materials Project"}, "ground_state": {"method": "r²SCAN", "program": "dft", "energy_above_hull_meV_per_atom": 5, "magnetic_order": "none"}, "run_times": {"this_property": ["HSE06 single point (20 atoms, 16 k-points): 19 s on 16 vCPUs (AMD EPYC).", "HSE06 DFPT permittivity and Born charges with their ground state (20 atoms, 16 k-points, further k-points of its own for the field's response): 52 s on 16 vCPUs (AMD EPYC).", "Together these used 19 vCPU-minutes."]}}